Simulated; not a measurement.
{"formula": "FeCoNi6", "space_group": "P4/mmm", "property": "magnetic moments under pressure", "method": {"name": "r²SCAN, from cells of slightly less and more volume with the shape and atoms relaxed, at 0 K", "program": "dft", "known_error": "In our tests of r²SCAN on three strongly magnetic metals, the net moment's fall with pressure was within 12% of the measured one in two of them, but three times too small in YFe₂, and in 29 crystals whose d ln m/d ln V was 1 or more, another meta-GGA found no magnetic order in half, and typically differed by a factor of two in the rest."}, "notes": ["The remaining notes are on the crystal's structure and ground state.", "r²SCAN puts the magnetic metals Cr, Fe and Co too low in energy beside many of their compounds, so one that has been made can seem unstable, most of all where that element is among its competing phases.", "r²SCAN can give a metal moments that are too large, or that the real one lacks, and can choose the wrong order."], "structure": {"cell": {"a": 4.968, "c": 3.489}, "sites": [["Fe", "1a", 0, 0, 0], ["Co", "1c", 0.5, 0.5, 0], ["Ni", "2f", 0, 0.5, 0], ["Ni", "4k", 0.251, 0.251, 0.5]], "relaxed_in": "r²SCAN", "starting_structure": "a calculated one from the Alexandria database"}, "values": {"log_moment_slope_with_log_volume": 0.38, "hydrostatic_bulk_modulus_GPa": 214}, "ground_state": {"method": "r²SCAN", "program": "dft", "energy_above_hull_meV_per_atom": 18, "magnetic_order": "ferromagnetic"}, "notes_on_the_results": {"notes": ["With 2% less and more volume (steps of 0.02 in ln V), and the shape and atoms relaxed, in the same magnetic order, the pressure changes by +4.48 and −4.08 GPa, which is a bulk modulus of 214 GPa. Each 1% of volume changes a by 0.34% and c by 0.32%.", "The integral of the spin density's size, which is 1.38 μB per atom, changes by −0.79% when squeezed and by +0.73% when stretched, so d ln m/d ln V is 0.38. The net moment changes by −0.046 and +0.039 μB per formula unit."]}, "run_times": {"this_property": ["r²SCAN relaxation in a fixed cell, 5 runs (8 atoms, 980 k-points, spin-polarised): from 13 s (1 step) to 18 s (2 steps) on 16 vCPUs (AMD EPYC), summing to 75 s."]}}